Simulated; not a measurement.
{"formula": "Sr2Rh3PdSb4", "space_group": "P-4m2", "property": "Mössbauer parameters", "of": {"nucleus": "121Sb"}, "method": {"name": "r²SCAN", "program": "dft", "known_error": "In our tests its isomer shifts missed 16 measured ones by 0.5 mm/s on average, and its quadrupole couplings missed 83 measured ones of various elements, three of them Sb's, by 10% in the median."}, "notes": ["The parameters are for atoms at rest. Velocities are for the γ ray of 37.13 keV. The coupling is eQVzz, for the ground level's tabulated quadrupole moment Q of −543 mb (Stone, IAEA, INDC(NDS)-0833, 2021). A site's number counts its element's sites in the structure's order.", "The isomer shift is against InSb, from the density at the nucleus by a straight line that is fitted to the measured shifts of 16 sites. In our tests that line put InSb itself at +0.47 mm/s, and not at zero. How well it ranks similar crystals hasn't been tested.", "Spin–orbit coupling is left out, which can move the gradients at and beside Sb. In our tests it moved some heavy elements' by next to nothing, and Bi's in Bi₂Se₃ by over half."], "values": {"sites": {"Sb1": {"isomer_shift_mm_per_s": 1.32, "quadrupole_coupling_mm_per_s": 7.55, "Vzz_1e21_V_per_m2": -17.2, "asymmetry": 0, "Vzz_axis": "along c"}, "Sb2": {"isomer_shift_mm_per_s": 1.28, "quadrupole_coupling_mm_per_s": 7.78, "Vzz_1e21_V_per_m2": -17.7, "asymmetry": 0, "Vzz_axis": "along c"}, "Sb3": {"isomer_shift_mm_per_s": 1.56, "quadrupole_coupling_mm_per_s": -1.12, "Vzz_1e21_V_per_m2": 2.56, "asymmetry": 0.72, "Vzz_axis": "at right angles to c"}}, "mean_isomer_shift_mm_per_s": 1.43}, "structure": {"cell": {"a": 4.644, "c": 10.397}, "sites": [["Sr", "2g", 0, 0.5, 0.248], ["Rh", "1a", 0, 0, 0], ["Rh", "2g", 0, 0.5, 0.6195], ["Pd", "1b", 0.5, 0.5, 0], ["Sb", "1c", 0.5, 0.5, 0.5], ["Sb", "1d", 0, 0, 0.5], ["Sb", "2g", 0, 0.5, 0.8721]], "relaxed_in": "r²SCAN", "starting_structure": "a calculated one from the Alexandria database"}, "ground_state": {"method": "r²SCAN", "program": "dft", "energy_above_hull_meV_per_atom": 10, "magnetic_order": "none"}, "notes_on_the_results": {"notes": ["By Löwdin's projections, Sb1's valence shell holds 1.50 s and 3.33 p electrons, of which the p orbital along the axis of Vzz holds 1.26 electrons, and the two across it 1.04 each on average; Sb2's valence shell holds 1.51 s and 3.33 p electrons, of which the p orbital along the axis of Vzz holds 1.26 electrons, and the two across it 1.04 each on average; Sb3's valence shell holds 1.49 s and 3.45 p electrons, of which the p orbital along the axis of Vzz holds 1.17 electrons, and the two across it 1.14 each on average. These counts move charge from anions to cations, so they compare only between sites with like neighbours, and to about 0.03 electron. In our tests such counts followed large changes of a gradient, but not always those of about 10%. In a few test crystals an s electron was worth about −19 mm/s of shift, and a p electron +1."]}, "run_times": {"this_property": ["r²SCAN single point with electric field gradients (10 atoms, 1,800 k-points): 30 s on 16 vCPUs (AMD EPYC).", "r²SCAN single point with electric field gradients (10 atoms, 800 k-points): 61 s on 4 vCPUs (AMD EPYC).", "r²SCAN single point (10 atoms, 384 k-points): 49 s on 4 vCPUs (AMD EPYC).", "Together these used 15 vCPU-minutes."]}}